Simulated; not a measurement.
{"formula": "BaCoZnP", "space_group": "P4/nmm", "property": "band gap", "method": {"name": "HSE06, without phonons or spin–orbit coupling", "program": "dft", "known_error": "In our tests HSE06 closed several narrow gaps, of up to 0.3 eV, and an optical one of 0.75 eV. A zero can also be false where the real crystal has a lower symmetry."}, "notes": ["The run keeps the crystal's symmetry, so it could miss a gap that needs orbitals or charges to order.", "The remaining notes are on the crystal's structure and ground state.", "r²SCAN puts the magnetic metals Cr, Fe and Co too low in energy beside many of their compounds, so one that has been made can seem unstable, most of all where that element is among its competing phases.", "r²SCAN+rVV10 can give a metal moments that are too large, or that the real one lacks, and can choose the wrong order."], "caution": "The crystal's structure or ground state is in some doubt; see the notes after the results.", "structure": {"origin_choice": 2, "cell": {"a": 3.781, "c": 11.997}, "sites": [["Ba", "2c", 0.25, 0.25, 0.2416], ["Co", "2a", 0.75, 0.25, 0], ["Zn", "2b", 0.75, 0.25, 0.5], ["P", "2c", 0.25, 0.25, 0.9061]], "relaxed_in": "r²SCAN+rVV10", "starting_structure": "a calculated one from the Alexandria database"}, "values": {"band_gap_eV": 0.0, "sizes_of_the_largest_moments_within_atomic_spheres_μB": {"Co": 0.82}}, "ground_state": {"method": "r²SCAN+rVV10", "program": "dft", "energy_above_hull_meV_per_atom": 142, "band_gap_eV": 0.0, "magnetic_order": "ferromagnetic", "kind_of_order_is_decided_in_this_method": false}, "notes_on_the_results": {"notes": ["Neither spin has a gap at the Fermi level in HSE06.", "The remaining notes are on the crystal's structure and ground state.", "The magnetic order is undecided, since the lowest states are too close to rank with confidence."]}, "run_times": {"this_property": ["HSE06 single point with band energies (8 atoms, 147 k-points, bands at 10 k-points, spin-polarised): 64 s on 16 vCPUs (AMD EPYC).", "HSE06 single point (8 atoms, 147 k-points, spin-polarised): 34 s on 16 vCPUs (AMD EPYC).", "Together these used 26 vCPU-minutes."]}}